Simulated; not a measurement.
{"formula": "Ca7H12Cl2", "space_group": "P-6", "property": "Seebeck coefficient against doping and temperature", "of": {"carriers": "holes"}, "method": {"name": "Boltzmann equation at a constant relaxation time, on r²SCAN's bands with spin–orbit coupling", "program": "The DFT code and BoltzTraP2 26.3.1", "known_error": "In our only tests with gaps over 1 eV in r²SCAN, on three oxides and TiCoSb, whose gaps reach 2.2 eV, it fell short of all 14 measured coefficients, typically by a third. Our checks add no k-points between the lines that a note describes, so a value can occasionally be off by several times what they show, above all where many bands cross near an edge, as in a supercell."}, "notes": ["Each mass is that of one parabolic band with as many holes and the same conductivity or Seebeck coefficient.", "While one sign of carrier conducts, the coefficient depends on how the relaxation time changes with energy, and not on its length. The second set of values has scattering in proportion to the density of states, which in doped crystals missed measurements by more, nearly always falling short, and sometimes had the wrong sign.", "Doping only moves the Fermi level in the static crystal's bands, which is crude at 10²¹ per cm³. Phonon drag and polarons are left out, and whether the crystal can be so doped or so heated isn't calculated.", "The remaining notes are on the crystal's structure and ground state.", "The gap in r²SCAN is typically 20 to 30% too narrow, by our tests."], "caution": "Some of these results are doubtful; see the notes after them.", "structure": {"cell": {"a": 9.296, "c": 3.664}, "sites": [["Ca", "1a", 0, 0, 0], ["Ca", "3j", 0.4112, 0.1054, 0], ["Ca", "3k", 0.1149, 0.7181, 0.5], ["H", "3j", 0.1174, 0.2752, 0], ["H", "3j", 0.4232, 0.3647, 0], ["H", "3k", 0.0476, 0.4386, 0.5], ["H", "3k", 0.2152, 0.1144, 0.5], ["Cl", "1c", "1/3", "2/3", 0], ["Cl", "1f", "2/3", "1/3", 0.5]], "relaxed_in": "r²SCAN", "starting_structure": "a calculated one from the Materials Project"}, "values": {"net_doping_per_cm3": [1e+18, 1e+19, 1e+20, 1e+21], "seebeck_coefficient_microvolt_per_K": {"300 K": [759, 560, 362, 161], "600 K": [808, 609, 411, 210], "900 K": [834, 636, 437, 237]}, "seebeck_coefficient_with_scattering_by_density_of_states_microvolt_per_K": {"300 K": [782, 584, 386, 189], "600 K": [828, 630, 431, 228], "900 K": [847, 648, 450, 247]}, "seebeck_coefficient_by_axis_microvolt_per_K": {"a": {"300 K": [null, null, null, null], "600 K": [850, 651, 454, 270], "900 K": [888, 690, 492, 292]}, "c": {"300 K": [762, 564, 365, 163], "600 K": [804, 606, 407, 206], "900 K": [829, 630, 432, 231]}}, "conductivity_over_relaxation_time_1e18_per_ohm_m_s": {"300 K": [0.0054, 0.054, 0.54, 5.4], "600 K": [0.0055, 0.055, 0.55, 5.6], "900 K": [0.0056, 0.056, 0.56, 5.7]}, "conductivity_over_relaxation_time_by_axis_1e18_per_ohm_m_s": {"a": {"300 K": [null, null, null, null], "600 K": [0.00058, 0.0058, 0.058, 0.61], "900 K": [0.00076, 0.0076, 0.076, 0.82]}, "c": {"300 K": [0.015, 0.15, 1.5, 15], "600 K": [0.015, 0.15, 1.5, 15], "900 K": [0.015, 0.15, 1.5, 15]}}, "fermi_level_below_the_valence_band_top_eV": {"300 K": [-0.18, -0.12, -0.05, 0.02], "600 K": [-0.38, -0.27, -0.14, -0.01], "900 K": [-0.6, -0.42, -0.24, -0.05]}, "conductivity_mass_in_electron_masses": {"300 K": [5.2, 5.2, 5.2, 5.2], "600 K": [5.1, 5.1, 5.1, 5.1], "900 K": [5.0, 5.0, 5.0, 5.0]}, "seebeck_mass_in_electron_masses": {"300 K": [7.8, 7.8, 7.7, 6.8], "600 K": [5.7, 5.7, 5.7, 5.2], "900 K": [4.7, 4.7, 4.6, 4.4]}, "highest_power_factor_over_relaxation_time_1e10_W_per_m_K2_s": {"300 K": 14, "600 K": 25, "900 K": 32}, "doping_at_that_power_factor_per_cm3": {"300 K": 9e+20, "600 K": 1e+21, "900 K": 1e+21}, "seebeck_coefficient_at_that_power_factor_microvolt_per_K": {"300 K": 175, "600 K": 210, "900 K": 237}, "gap_of_these_bands_eV": 4.24}, "ground_state": {"method": "r²SCAN", "program": "dft", "energy_above_hull_meV_per_atom": 0, "magnetic_order": "none"}, "notes_on_the_results": {"notes": ["The holes are so heavy that they may hop rather than move in bands, which the calculation assumes.", "The bands have a gap of 4.24 eV, against a gap of 4.25 eV without spin–orbit coupling.", "Within 0.3 eV of their top, the valence bands have maxima at M (one valley), at Γ (one valley, 0.02 eV lower) and at K (2 valleys, 0.12 eV lower). Valleys with a barrier of under 15 meV between them count as one. Where two bands cross, the interpolation can make the crossing look like a valley.", "The sums count the calculated bands' states within 1.2 eV of the band edges, with BoltzTraP2's limit on the Fermi function's argument (fd._FD_XMAX) set to 60. For the second set, our script finds the mean squared velocity at each energy in bins of 0.005 meV, on up to eight randomly shifted k-meshes.", "BoltzTraP2 interpolated the bands from 423 k-points that symmetry leaves distinct, and misses further points near the edges by about 1 meV. The crystal's lattice planes lie up to 8.1 Å apart, so each k-point near a band edge was put on a line of 16 across the zone, at right angles to those planes. As a check, the sums were repeated with lines of half as many, with other random shifts. That changes the given tables of Seebeck coefficients and conductivities by 4% or less, with a coefficient's size taken as at least 86 μV/K and at most 500. Any that it changes by over 5%, or doesn't give, is null, as is an axis's coefficient wherever its conductivity is. So is any mass or power factor that rests on one, or itself changes by over 10%, or whose best doping isn't settled.", "The values without an axis are for grains of all orientations side by side. It can conduct under 5% as well in the plane of a and b as it does at best, so the coefficient there is of little use.", "The highest power factor is sought among the dopings of 10¹⁷ to 10²¹ per cm³ that give the coefficient the carriers' own sign, and leave the Fermi level within 0.5 eV of the gap. At 600 and 900 K it is still rising at one of those limits."]}, "run_times": {"this_property": ["r²SCAN+SOC single point with band energies, 2 runs (21 atoms, 63 k-points): 23 s (bands at 24 k-points) and 68 s (bands at 101 k-points) on 16 vCPUs (Intel Xeon).", "r²SCAN+SOC single point with band energies, 2 runs (21 atoms, 63 k-points, bands at 170 k-points): 3.1 to 4.5 min each on 16 vCPUs (Intel Xeon).", "BoltzTraP2, band interpolation and Boltzmann transport, 2 runs (21 atoms, 32 bands): 34 s (423 irreducible k-points) and 35 s (131 irreducible k-points) on 4 vCPUs (AMD EPYC).", "BoltzTraP2, band interpolation and search for valleys (21 atoms, 32 bands, 89 irreducible k-points): 2 s on 4 vCPUs (Intel Xeon).", "Together these used 2.5 vCPU-hours."]}}